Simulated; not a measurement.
{"formula": "MgNi2Si", "space_group": "Pnma", "property": "relaxed structure and formation energy", "method": {"name": "r²SCAN", "program": "dft", "known_error": "On alloys and other crystals with few anions or none in our tests, it missed measured formation enthalpies by 0.05 eV per atom and volumes by 1.5% on average. Its competing phases and elements may have used any of our builds. Put on one zero, their energies agreed within 0.13 meV per atom in nine of ten, but about one magnetic run in fifty ended in another state."}, "notes": ["A learned potential took the relaxation's first steps, and DFT finished it. No distortion of lower symmetry was looked for, except any that an order of spins or orbitals brings, so the crystal may be unstable against one.", "The hull is built from a list of measured and predicted phases of these elements, in the same method. Most of those were relaxed by a learned potential and then loosely by DFT, which in a few left the potential's cell as it was.", "In our tests the cohesive energies of 22 transition metals missed by 0.4 eV per atom on average, and a compound carries its elements' errors in proportion.", "The states at the Fermi level are averaged over about 0.1 eV.", "The formation energy is relative to hcp Mg, ferromagnetic fcc Ni and diamond Si."], "structure": {"cell": {"a": 6.626, "b": 6.368, "c": 4.959}, "sites": [["Mg", "4c", 0.0254, 0.25, 0.1315], ["Ni", "8d", 0.1716, 0.0555, 0.6029], ["Si", "4c", 0.3794, 0.25, 0.8717]], "relaxed_in": "r²SCAN", "before_relaxation": {"source": "a calculated one from the Alexandria database", "space_group": "Pnma", "cell": {"a": 6.683, "b": 6.425, "c": 5.008}, "sites": [["Mg", "4c", 0.0256, 0.25, 0.1312], ["Ni", "8d", 0.1726, 0.0548, 0.603], ["Si", "4c", 0.3803, 0.25, 0.8713]]}}, "values": {"formation_energy_eV_per_atom": -0.417, "energy_above_hull_meV_per_atom": 88, "cohesive_energy_eV_per_atom": 4.34, "band_gap_eV": 0.0, "states_at_fermi_level_per_eV_per_atom": 0.37, "unenhanced_sommerfeld_coefficient_mJ_per_K2_per_mol_of_atoms": 0.87, "density_g_per_cm3": 5.39, "volume_Å3_per_atom": 13.08, "magnetic_order": "none", "dimensions_of_bonding": 3, "is_polar": false, "nearest_neighbours_Å": {"Ni–Si": 2.28, "Mg–Si": 2.65}, "neighbours": {"Mg": "3 Si (1 at 2.65 and 2 at 2.68 Å) and 10 Ni at 2.69 to 3.06 Å", "Ni": "3 Si (2 at 2.28 and 1 at 2.30 Å), 4 Ni (1 at 2.48, 1 at 2.59 and 2 at 2.78 Å) and 5 Mg at 2.69 to 3.06 Å", "Si": "6 Ni (4 at 2.28 and 2 at 2.30 Å) and 3 Mg (1 at 2.65 and 2 at 2.68 Å)"}, "shortest_distances_of_other_pairs_Å": {"Mg–Mg": 3.46, "Si–Si": 3.53}, "lowest_mixture_of_other_formulas": [{"formula": "Mg6Ni16Si7", "space_group": "Fm-3m", "share_of_atoms": 0.806, "formation_energy_eV_per_atom": -0.534, "structure_is_from": "the Materials Project"}, {"formula": "Mg3Ni2Si2", "space_group": "Pbcm", "share_of_atoms": 0.194, "formation_energy_eV_per_atom": -0.386, "structure_is_from": "Alexandria"}], "energy_above_that_mixture_meV_per_atom": 88}, "notes_on_the_results": {"notes": ["Another structure of this formula, one built by analogy with a form of CaNi₂Si, in space group P6_3/mmc, lies 5 meV per atom below the crystal. That structure has a formation energy of −0.422 eV per atom and 13.2 Å³ per atom, and is listed with 8 atoms in its primitive cell. On its own mesh of k-points, that structure's gap is zero in r²SCAN.", "No lower state came from starting with parallel spins."]}, "run_times": {"relaxation_and_ground_state": ["The learned potential PET-OMat, first guess at the structure, which DFT may not use (16 atoms): 8 s on 4 vCPUs (AMD EPYC).", "r²SCAN single point, 2 runs (16 atoms): 16 s (160 k-points, light settings) and 24 s (48 k-points, spin-polarised) on 4 vCPUs (Intel Xeon).", "r²SCAN single point, 3 runs (16 atoms): from 5 s (160 k-points, spin-polarised, light settings) to 18 s (400 k-points) on 16 vCPUs, summing to 39 s.", "r²SCAN relaxation (16 atoms, 200 k-points, 6 steps): 7 s on 16 vCPUs (AMD EPYC).", "r²SCAN single point with band energies (16 atoms, 210 k-points, bands at 206 k-points): 29 s on 16 vCPUs (Intel Xeon).", "Together these used 23 vCPU-minutes."]}}